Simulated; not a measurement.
{"material": "amorphous SiO₂/largely crystalline HfO₂ with an oxide layer of 50% Ba and 50% Y, at 3.6×10¹⁴ cations/cm²", "family": "thinner and thicker dipole layers between amorphous silica and largely crystalline hafnia", "design": {"dopant": "Y", "codopant": "Ba", "share": 50, "cations": 4}, "added_cations_1e14_per_cm2": {"Ba": 1.81, "Y": 1.81}, "method": "Learned potentials made this structure. NEP89 quenched the two films, and PET-MAD relaxed them, and then, with every mass set to 25 u, melted the middle of the stack at 5000 K, held it at 3200 K for 4.5 ps, cooled it to 1400 K in 9 ps and then to 100 K, and relaxed it. r²SCAN at 500 eV (PAW, Γ point, dipole correction) then relaxed it for up to 12 steps, towards 0.12 eV/Å. Atoms tagged 0 stayed where the potentials put them, and those tagged 2 moved as one body. The undoped stacks' and crystalline oxides' values were calculated beforehand in the DFT code, with the same PAW files. A threshold shift is the vacuum step of a blank, which is the same stack with a layer of HfO₂, less this stack's. The blank's layer has as many cations as this one. What HSE06 adds to the blank is taken from a blank with eight. No cell was tested for whether bonds still join the silica to the hafnia.", "check_against_measurements": "At this dose the method failed its check. With La, Al and Y, mean shifts from the blank were 0.165 V off, where predicting no shift gives 0.166, though the three came out in the measured order. From the stack with no layer, which wasn't the check's zero, they were 0.05 V off. The measured values were interpolated or scaled from other doses, and the other elements and quantities are unchecked at this one. No measured shift was compared for Ba. Measured with Y alone, in other stacks: −0.14 V for 0.1 nm of its oxide, and −0.22 V for 0.7 nm (Zheng et al., IEEE Transactions on Electron Devices, 2022).", "limits": "There is no silicon channel, gate metal or fixed charge, and the layer was put at the interface by hand. The potentials have no explicit long-range electrostatics. PET-MAD's energies favour large dipoles more than r²SCAN's do, so it probably exaggerates differences between layers. The slab's free faces can set its gap. The melt's height is fixed by an assumed volume for each oxide, which the added thickness mostly repeats.", "note": "This is one small glass. Its step scatters from glass to glass by 0.6 to 1.2 V, depending on the layer, so only the mean of many is a prediction. A state's shares are as the DFT code divides it among the atoms, and another division would give other shares.", "zero_of_the_shifts": "The blank only adds HfO₂ to HfO₂, which should shift nothing, yet its vacuum step lies 0.21 ± 0.05 V from that of the stack with no layer, for an unknown cause. So the zero of these shifts is unsure by about that much, and those from the blank were mostly more negative than the measured ones.", "threshold_shift_of_all_cells_V": {"mean": -0.535, "standard_error": 0.074, "cells": 128, "mean_from_the_stack_with_no_layer": -0.322}, "r2SCAN": {"vacuum_step_hafnia_less_silica_eV": -0.969, "slab_gap_eV": 4.425, "highest_filled_state_shares": {"O": 0.95, "Si": 0.0, "Hf": 0.05, "Y": 0.0, "Ba": 0.0}, "lowest_empty_state_shares": {"O": 0.43, "Si": 0.0, "Hf": 0.57, "Y": 0.0, "Ba": 0.0}, "threshold_shift_V": -0.737, "largest_force_left_eV_per_angstrom": 0.107, "dopants": {"Ba": {"effective_coordination_number": 6.96, "oxygen_bond_angstrom": 2.785, "share_of_its_oxygens_on_Si": 0.31, "share_of_its_oxygens_on_Hf": 0.81}, "Y": {"effective_coordination_number": 5.12, "oxygen_bond_angstrom": 2.252, "share_of_its_oxygens_on_Si": 0.67, "share_of_its_oxygens_on_Hf": 0.56}}, "Si_O_Si_bridges": 42, "oxygens_on_one_Si": 12, "O_O_bonds": 0}, "structure_from_the_learned_potentials": {"cell_angstrom": [10.5, 10.5, 28.0], "elements": "O O O O O Si Si O Si Si Si Si O O O O O O Si O O O Si O Si Si O Si Si O O O O O O Si O O O O Si O O O O Si Si Si O O O Si Si Si O O O O O O O Si O O O Si O O Si Si O O Hf Hf O Hf Hf O Hf O O O O O Hf O O O O Hf O O Hf Hf Hf Hf Hf O Hf O O Hf Hf O O O O O O O O Hf O O Hf O Hf O O O O O Hf O O Hf O O O O O Hf O O O O Hf O Hf O O O Hf O O Y O O O Y Ba O Ba", "tags": "111000101010110100111100010011000101110011101011010100111101110001110000212121122211121111122121111122212111222222222221211111122122211121121222111111111", "positions_angstrom": [[9.421, 9.604, 10.358], [1.437, 7.727, 10.012], [9.408, 6.783, 10.095], [3.056, 2.138, 5.228], [9.836, 2.84, 7.521], [6.588, 8.017, 8.478], [7.921, 6.528, 10.718], [6.633, 6.939, 7.274], [2.869, 8.215, 9.289], [5.746, 5.693, 6.786], [5.582, 2.353, 11.301], [9.728, 3.36, 5.966], [9.409, 3.044, 11.339], [2.785, 1.621, 13.837], [7.892, 8.933, 8.323], [10.459, 0.766, 12.012], [4.562, 0.267, 6.395], [6.863, 2.815, 7.461], [4.482, 8.058, 12.019], [1.5, 2.904, 11.902], [7.445, 1.01, 15.829], [5.943, 8.707, 11.971], [1.737, 2.535, 6.062], [1.404, 1.349, 7.138], [3.181, 6.99, 6.641], [0.163, 7.047, 9.159], [0.522, 5.616, 8.47], [4.098, 9.515, 7.262], [8.164, 3.884, 11.964], [9.914, 8.952, 12.935], [2.936, 9.624, 8.414], [5.341, 8.984, 8.151], [10.031, 4.957, 6.092], [1.778, 6.363, 13.063], [1.696, 6.51, 6.24], [0.244, 2.153, 11.2], [5.58, 0.741, 11.432], [3.653, 6.43, 14.922], [3.284, 7.019, 8.276], [5.412, 4.876, 8.147], [6.289, 10.213, 12.447], [0.528, 1.773, 9.641], [6.848, 2.932, 12.144], [1.871, 3.975, 6.83], [4.147, 2.841, 11.805], [6.883, 3.196, 5.866], [3.277, 5.888, 13.472], [2.886, 2.819, 12.803], [3.531, 8.483, 6.139], [3.063, 4.257, 13.586], [0.426, 2.668, 5.106], [9.352, 10.066, 11.927], [5.512, 3.273, 8.261], [0.095, 1.511, 8.093], [3.809, 8.299, 10.561], [6.714, 7.197, 9.855], [3.532, 8.922, 13.001], [7.971, 7.159, 12.169], [6.562, 4.777, 5.737], [10.353, 8.321, 8.192], [7.699, 4.938, 10.807], [9.309, 9.46, 8.742], [9.449, 0.382, 7.996], [4.343, 6.039, 6.061], [8.344, 2.953, 5.258], [6.286, 2.025, 16.449], [5.658, 2.766, 9.756], [4.364, 6.468, 12.368], [0.892, 5.282, 6.932], [4.426, 1.811, 6.019], [4.299, 2.592, 7.442], [5.72, 2.302, 5.171], [7.374, 1.82, 22.464], [0.264, 3.496, 18.685], [2.121, 0.676, 22.883], [0.361, 6.939, 18.611], [3.874, 1.827, 22.464], [5.057, 8.482, 16.281], [7.126, 7.793, 18.729], [2.118, 5.93, 22.891], [0.371, 3.08, 20.885], [9.121, 8.37, 22.833], [7.511, 9.34, 17.498], [9.653, 10.372, 19.011], [0.947, 10.383, 17.866], [5.626, 0.676, 22.887], [2.219, 9.764, 19.32], [1.272, 1.854, 18.012], [8.051, 8.586, 14.836], [8.512, 0.775, 17.696], [2.848, 9.98, 16.996], [0.369, 5.605, 21.077], [3.869, 7.08, 22.461], [10.176, 8.797, 15.309], [9.122, 9.738, 21.355], [3.788, 8.734, 18.422], [7.336, 4.084, 18.238], [6.688, 1.876, 18.095], [8.166, 6.564, 14.0], [8.993, 7.337, 19.014], [9.119, 5.928, 22.894], [0.371, 1.823, 22.464], [5.623, 9.741, 21.358], [5.056, 7.051, 18.412], [5.621, 5.932, 22.89], [2.48, 7.077, 18.707], [7.11, 6.011, 17.556], [2.169, 4.284, 19.292], [7.374, 0.355, 21.066], [5.621, 3.118, 22.838], [9.122, 3.115, 22.847], [2.12, 9.744, 21.355], [2.118, 8.371, 22.827], [0.37, 8.331, 20.874], [7.372, 7.077, 22.463], [0.37, 0.358, 21.068], [9.121, 4.487, 21.372], [7.381, 3.078, 20.885], [5.618, 8.372, 22.833], [4.031, 4.888, 16.997], [3.872, 8.332, 20.875], [9.969, 0.089, 16.355], [5.209, 6.34, 16.213], [1.433, 9.215, 14.565], [0.407, 5.221, 17.579], [6.615, 9.608, 15.649], [0.434, 8.319, 17.2], [7.376, 8.327, 20.877], [3.87, 5.604, 21.078], [5.706, 10.329, 13.952], [3.875, 0.358, 21.071], [5.621, 4.492, 21.369], [2.123, 3.118, 22.838], [5.441, 9.545, 19.204], [9.055, 4.483, 19.324], [5.564, 4.385, 19.249], [0.37, 7.079, 22.46], [8.652, 4.643, 13.318], [3.769, 5.449, 18.8], [9.12, 0.671, 22.884], [9.156, 2.696, 17.628], [7.373, 5.604, 21.077], [2.118, 4.491, 21.367], [3.873, 3.08, 20.882], [6.439, 6.184, 14.733], [3.436, 10.331, 14.848], [6.553, 3.604, 16.328], [4.921, 1.228, 16.171], [9.924, 6.797, 14.958], [1.464, 8.36, 12.541], [0.676, 4.646, 15.008], [7.874, 0.008, 12.357], [3.937, 1.783, 18.659]]}, "structure_after_r2SCAN": {"cell_angstrom": [10.5, 10.5, 28.0], "elements": "O O O O O Si Si O Si Si Si Si O O O O O O Si O O O Si O Si Si O Si Si O O O O O O Si O O O O Si O O O O Si Si Si O O O Si Si Si O O O O O O O Si O O O Si O O Si Si O O Hf Hf O Hf Hf O Hf O O O O O Hf O O O O Hf O O Hf Hf Hf Hf Hf O Hf O O Hf Hf O O O O O O O O Hf O O Hf O Hf O O O O O Hf O O Hf O O O O O Hf O O O O Hf O Hf O O O Hf O O Y O O O Y Ba O Ba", "tags": "111000101010110100111100010011000101110011101011010100111101110001110000212121122211121111122121111122212111222222222221211111122122211121121222111111111", "positions_angstrom": [[9.405, 9.591, 10.363], [1.435, 7.723, 10.007], [9.4, 6.776, 10.125], [3.056, 2.138, 5.228], [9.836, 2.84, 7.521], [6.588, 8.017, 8.478], [7.906, 6.513, 10.747], [6.633, 6.939, 7.274], [2.864, 8.214, 9.298], [5.746, 5.693, 6.786], [5.532, 2.312, 11.271], [9.728, 3.36, 5.966], [9.336, 2.989, 11.308], [2.754, 1.559, 13.792], [7.892, 8.933, 8.323], [10.444, 0.742, 12.007], [4.562, 0.267, 6.395], [6.863, 2.815, 7.461], [4.481, 8.072, 12.034], [1.45, 2.879, 11.871], [7.122, 1.086, 15.921], [5.942, 8.718, 12.007], [1.737, 2.535, 6.062], [1.404, 1.349, 7.138], [3.181, 6.99, 6.641], [0.149, 7.04, 9.18], [0.522, 5.616, 8.47], [4.098, 9.515, 7.262], [8.1, 3.847, 11.927], [9.89, 8.941, 12.948], [2.936, 9.624, 8.414], [5.341, 8.984, 8.151], [10.031, 4.957, 6.092], [1.833, 6.392, 12.931], [1.696, 6.51, 6.24], [0.194, 2.133, 11.197], [5.581, 0.701, 11.375], [3.623, 6.307, 14.822], [3.284, 7.019, 8.276], [5.412, 4.876, 8.147], [6.272, 10.236, 12.46], [0.515, 1.759, 9.639], [6.77, 2.918, 12.123], [1.871, 3.975, 6.83], [4.069, 2.743, 11.726], [6.883, 3.196, 5.866], [3.3, 5.84, 13.319], [2.83, 2.76, 12.756], [3.531, 8.483, 6.139], [3.072, 4.222, 13.472], [0.426, 2.668, 5.106], [9.33, 10.051, 11.935], [5.512, 3.273, 8.261], [0.095, 1.511, 8.093], [3.788, 8.334, 10.581], [6.722, 7.212, 9.865], [3.535, 8.888, 13.059], [7.931, 7.098, 12.221], [6.562, 4.777, 5.737], [10.34, 8.308, 8.202], [7.68, 4.918, 10.766], [9.305, 9.459, 8.748], [9.449, 0.382, 7.996], [4.343, 6.039, 6.061], [8.344, 2.953, 5.258], [5.956, 2.092, 16.543], [5.65, 2.749, 9.739], [4.442, 6.458, 12.309], [0.892, 5.282, 6.932], [4.426, 1.811, 6.019], [4.299, 2.592, 7.442], [5.72, 2.302, 5.171], [7.014, 1.888, 22.602], [-0.074, 3.577, 18.831], [1.761, 0.744, 23.021], [0.008, 7.087, 18.815], [3.513, 1.894, 22.601], [5.025, 8.437, 16.005], [6.761, 7.911, 18.841], [1.758, 5.998, 23.029], [0.01, 3.148, 21.023], [8.761, 8.438, 22.971], [7.208, 9.402, 17.566], [9.406, 10.478, 19.047], [0.661, 10.475, 17.908], [5.266, 0.744, 23.025], [1.799, 9.861, 19.466], [0.964, 1.96, 18.064], [8.038, 8.552, 14.842], [8.222, 0.839, 17.741], [2.662, 9.962, 17.168], [0.008, 5.673, 21.214], [3.508, 7.148, 22.599], [10.088, 8.786, 15.342], [8.761, 9.805, 21.492], [3.396, 8.791, 18.71], [7.003, 4.116, 18.398], [6.355, 1.912, 18.187], [8.188, 6.442, 14.043], [8.635, 7.512, 19.15], [8.758, 5.996, 23.032], [0.01, 1.891, 22.602], [5.262, 9.809, 21.496], [4.656, 7.168, 18.355], [5.26, 6.0, 23.028], [2.116, 7.141, 18.984], [6.773, 6.069, 17.763], [1.862, 4.328, 19.412], [7.013, 0.423, 21.204], [5.26, 3.186, 22.976], [8.762, 3.182, 22.984], [1.76, 9.812, 21.493], [1.758, 8.439, 22.965], [0.01, 8.399, 21.012], [7.011, 7.145, 22.601], [0.01, 0.426, 21.206], [8.76, 4.555, 21.51], [7.02, 3.146, 21.023], [5.257, 8.44, 22.971], [3.583, 5.04, 17.053], [3.512, 8.4, 21.013], [9.698, 0.102, 16.393], [5.078, 6.353, 16.237], [1.382, 9.214, 14.642], [0.077, 5.352, 17.825], [6.589, 9.568, 15.601], [0.201, 8.36, 17.299], [7.016, 8.395, 21.015], [3.51, 5.672, 21.216], [5.687, 10.411, 13.957], [3.514, 0.426, 21.209], [5.261, 4.56, 21.506], [1.763, 3.185, 22.976], [5.151, 9.542, 19.358], [8.708, 4.553, 19.472], [5.187, 4.466, 19.364], [0.009, 7.147, 22.598], [8.528, 4.589, 13.291], [3.433, 5.538, 18.892], [8.76, 0.739, 23.022], [8.811, 2.765, 17.795], [7.013, 5.672, 21.215], [1.758, 4.558, 21.505], [3.513, 3.148, 21.019], [6.502, 6.146, 14.934], [3.374, 10.318, 14.949], [6.203, 3.693, 16.488], [4.554, 1.395, 16.237], [9.952, 6.792, 14.968], [1.458, 8.41, 12.574], [1.261, 5.015, 15.501], [7.863, 0.018, 12.374], [3.607, 1.884, 18.76]]}, "run_times": ["melt and quench of 2 cells with the learned potential PET-MAD, 64 runs (153 atoms): 1,870 to 5,090 s each on 4 vCPUs (AMD EPYC, Intel Xeon).", "r²SCAN relaxation, 128 runs (153 atoms): 103 to 1,250 s each on 16 vCPUs (AMD EPYC, Intel Xeon).", "HSE06 single point, 4 runs (153 atoms): 381 to 768 s each on 16 vCPUs (AMD EPYC, Intel Xeon)."]}